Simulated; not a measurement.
{"formula": "Sn3Sb", "space_group": "P4/mmm", "property": "plasma frequency and Fermi velocity", "method": {"name": "r²SCAN+rVV10", "program": "The DFT code and BoltzTraP2 26.3.1", "known_error": "In our tests on 28 metals, its plasma frequencies missed the measured ones by 13% in the median and were mostly too high, most of all in the magnets Fe and FeSn, at 1.7 and 2.6 times the measured."}, "notes": ["BoltzTraP2 interpolated the bands from 1056 irreducible k-points. The sums over the Fermi surface are at 300 K, without spin–orbit coupling. The plasma frequency is Drude's, unscreened. All electrons are taken to have one mean free path λ, which isn't calculated. Correlations that make electrons heavier are left out."], "structure": {"cell": {"a": 4.314, "c": 6.085}, "sites": [["Sn", "1a", 0, 0, 0], ["Sn", "1b", 0, 0, 0.5], ["Sn", "1c", 0.5, 0.5, 0], ["Sb", "1d", 0.5, 0.5, 0.5]], "relaxed_in": "r²SCAN+rVV10", "starting_structure": "a calculated one from the Alexandria database"}, "values": {"plasma_frequency_eV": 8.67, "rms_fermi_velocity_1e5_m_per_s": 12.2, "resistivity_times_mean_free_path_1e-16_ohm_m2": 8.5, "lowest_plasma_frequency_eV": 8.35, "highest_plasma_frequency_eV": 8.83, "resistivity_times_mean_free_path_along_best_axis_1e-16_ohm_m2": 8.09, "resistivity_times_mean_free_path_along_worst_axis_1e-16_ohm_m2": 9.47}, "ground_state": {"method": "r²SCAN+rVV10", "program": "dft", "energy_above_hull_meV_per_atom": 60, "magnetic_order": "none"}, "notes_on_the_results": {"notes": ["The plasma frequency is 8.83 eV in the ab plane and 8.35 along c, with a root mean square of 8.67. On their own k-mesh, these sums have 0.54 states per eV and atom at the Fermi level.", "The resistivity times λ is 8.09 × 10⁻¹⁶ Ω m² in the ab plane and 9.47 along c, with a harmonic mean of 8.50."]}, "run_times": {"this_property": ["r²SCAN+rVV10 single point with band energies, 2 runs (4 atoms, 392 k-points): 10 s (bands at 75 k-points) and 11 s (bands at 180 k-points) on 4 vCPUs (AMD EPYC).", "r²SCAN+rVV10 single point with band energies, 5 runs (4 atoms, 392 k-points): from 6 s (bands at 320 k-points) to 9 s (bands at 1,056 k-points) on 16 vCPUs (AMD EPYC), summing to 33 s.", "BoltzTraP2, band interpolation and Boltzmann transport, 4 runs (4 atoms): from 12 s (5 bands, 75 irreducible k-points) to 22 s (6 bands, 1,056 irreducible k-points) on 4 vCPUs (AMD EPYC), summing to 62 s.", "Together these used 14 vCPU-minutes."]}}